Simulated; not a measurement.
{"formula": "Ac2U2O7", "space_group": "Fd-3m", "property": "altermagnetism and spin splitting", "method": {"name": "r²SCAN+U (U = 1 eV on uranium)", "program": "dft", "known_error": "Its classing of a given order agreed with a second analysis for all 137 antiferromagnets in our tests, and r²SCAN overstated the largest splitting by 40% in the one metal that we set against photoemission (Yang et al., arXiv:2405.12575)."}, "notes": ["These values belong to the calculated collinear order, which may well not be the real one, and another order would have others.", "The remaining notes are on the crystal's structure and ground state.", "The moments on uranium are the spins alone, without the orbital moment, which opposes the spin and is usually as large or larger. The real moments on uranium, and their order, may be quite different, or they may vanish.", "In our tests on UO₂, CeO₂ and CeF₃, the gap in r²SCAN+U was about 1 to 3 eV too narrow (against the measured gaps in Chen and Kaltsoyannis, J. Phys. Chem. C 126, 11426, 2022; Lukens et al., Chemical Science, 2023; and Itoh et al., Journal of Luminescence, 2009).", "With spin–orbit coupling a gap in r²SCAN+U is usually too narrow, so it needn't be nearer the real one than the gap without.", "r²SCAN+U can choose the wrong magnetic order, or give one to a crystal that really has none."], "caution": "The crystal's structure or ground state is in some doubt; see the notes after the results.", "values": {"is_altermagnet": true, "largest_spin_moment_within_a_sphere_μB": 1.66, "wave_type": "d", "mean_splitting_in_the_top_1_eV_of_filled_states_eV": 0.026, "mean_splitting_in_the_bottom_1_eV_of_empty_states_eV": 0.029, "largest_splitting_in_those_filled_states_eV": 0.158, "is_clearly_below_other_sorts_of_order": false, "best_other_order_less_best_altermagnet_meV_per_magnetic_atom": 0.0}, "structure": {"origin_choice": 2, "cell": {"a": 11.428}, "sites": [["Ac", "16c", 0, 0, 0], ["U", "16d", 0.5, 0.5, 0.5], ["O", "8a", 0.125, 0.125, 0.125], ["O", "48f", 0.4102, 0.125, 0.125]], "relaxed_in": "r²SCAN+U (U = 1 eV on uranium)", "starting_structure": "a calculated one from the Alexandria database"}, "ground_state": {"method": "r²SCAN+U", "program": "dft", "energy_above_hull_meV_per_atom": 0, "magnetic_order": "antiferromagnetic"}, "notes_on_the_results": {"notes": ["In the calculated order, spins are opposed in 2/3 of the U–U pairs at 4.04 Å. The real crystal's pattern can be another.", "It is an altermagnet, of d-wave type. No translation or inversion takes one spin's atoms to the other's, but a fourfold screw rotation does. So the two spins' bands are split, with a sign that changes across two surfaces through Γ. Of the orders that were searched, the best that isn't an altermagnet lies 0.6 meV per U higher. That compares the best order of each sort on the structure and k-points of the search's rougher runs, and so leaves out what each gains by relaxing. The two oppose about the same shares of the near pairs of spins, so a list of orders by those shares may show them as one. An order that alternates from cell to cell is no altermagnet. For each of the 3 distinct ways to double the cell, the one that is most like this order was also run, with no atom moved from this order's own relaxed structure. The lowest of those, which alternates across the (111) planes, lies within 0.5 meV per U of it, which is too close to rank. The energy that is given for the best other order counts the lowest of the doubled cells too.", "The splittings leave out spin–orbit coupling, and are between each band and the same band of the other spin at its k-point. A mean splitting is over a mesh of 251 k-points that is skewed to keep off the planes where symmetry allows no splitting. The largest splitting found in the top 1 eV of the filled states is 0.16 eV, between −0.32 and −0.16 eV from the valence top, at a point near k = (0.5, 0.5, 0.1). Bands are paired in order of energy, which understates a splitting where they cross. Here k is in the reciprocal axes of the conventional cell.", "The remaining notes are on the crystal's structure and ground state.", "The lowest calculated mixture of competing phases rests on the fitted energy of U, with which that metal's compounds can be off by 1 eV for each of its atoms. Alloys and other metal-rich compounds of U are left out in r²SCAN+U, and one of them might lower the mixture.", "An order of the f orbitals strains the crystal by up to 0.2% and shifts atoms by up to 0.02 Å, which is averaged out in the structure that is given."]}, "run_times": {"this_property": ["r²SCAN+U single point with band energies (22 atoms, 5×5×5 k-mesh, bands at 125 k-points, spin-polarised): 2.0 min on 16 vCPUs (Intel Xeon).", "r²SCAN+U single point, 4 runs (spin-polarised): from 81 s (22 atoms, 4×4×4 k-mesh) to 4.2 min (44 atoms, 32 k-points) on 16 vCPUs (Intel Xeon), summing to 10 min.", "Together these used 3.3 vCPU-hours."]}}